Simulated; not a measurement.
{"formula": "Cs2RbInAs2", "space_group": "Ibam", "property": "spin–orbit splittings at the band edges", "method": {"name": "r²SCAN with spin–orbit coupling", "program": "dft", "known_error": "In our tests on 11 semiconductors with no atom heavier than tellurium, r²SCAN's split-off energies were typically 5% under the measured ones (in Carrier and Wei, arXiv:cond-mat/0403409), while its gaps are usually too narrow, and its spin splittings have had only one test against measurement (Sakano et al., arXiv:1205.3005)."}, "notes": ["The bands, and so the gap, were made self-consistent with spin–orbit coupling, with no atom moved.", "The crystal has an inversion, which with time reversal keeps every level twofold, so no band's spins are split.", "Coordinates of k are in the reciprocal axes of the conventional cell."], "caution": "The crystal's structure or ground state is in some doubt; see the notes after the results.", "structure": {"cell": {"a": 7.954, "b": 15.936, "c": 7.111}, "sites": [["Cs", "8j", 0.235, 0.3235, 0], ["Rb", "4a", 0, 0, 0.25], ["In", "4b", 0.5, 0, 0.25], ["As", "8j", 0.1836, 0.593, 0]], "relaxed_in": "r²SCAN+rVV10", "starting_structure": "a calculated one from the Alexandria database"}, "values": {"r²SCAN_gap_without_the_coupling_eV": 0.98, "r²SCAN_gap_with_the_coupling_eV": 0.97, "valence_top_at": "near k = (0.01, 0.43, 0)", "conduction_bottom_at": "Γ", "valence_spin_splitting_meV": 0, "valence_spin_splitting_coefficient_α_eV_Å": 0, "conduction_spin_splitting_meV": 0, "conduction_spin_splitting_coefficient_α_eV_Å": 0}, "ground_state": {"method": "r²SCAN+rVV10", "program": "dft", "energy_above_hull_meV_per_atom": 0, "magnetic_order": "none"}, "notes_on_the_results": {"notes": ["Without the coupling, neither edge is a threefold level that lies clear of the other bands, so no split-off energy is given.", "The remaining notes are on the crystal's structure and ground state.", "At its size, the gap in r²SCAN+rVV10 is typically 20 to 40% too narrow, by our tests, and can be under half the real one."]}, "run_times": {"this_property": ["r²SCAN single point, 2 runs (12 atoms): 9 s (24 k-points) and 24 s (96 k-points) on 4 vCPUs (Intel Xeon).", "r²SCAN single point with band energies (12 atoms, 48 k-points, bands at 54 k-points): 8 s on 16 vCPUs (AMD EPYC).", "r²SCAN single point with band energies (12 atoms, 48 k-points, bands at 12 k-points): 22 s on 4 vCPUs (Intel Xeon).", "r²SCAN+SOC single point with band energies (12 atoms, 32 k-points, with a search for the band edges over many further k-points): 14 s on 16 vCPUs (AMD EPYC).", "Together these used 9.5 vCPU-minutes."]}}